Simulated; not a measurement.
{"formula": "MoZn6", "space_group": "Fm-3m", "property": "pair of antisites", "of": {"defect": "Mo and Zn on each other's sites", "charge": 0}, "method": {"name": "r²SCAN supercell, relaxed in a fixed cell", "program": "dft", "known_error": "It wasn't checked against measurement; in our tests larger cells changed it by up to 0.52 eV, and may change it by more where the two atoms aren't neighbours or leave their sites."}, "caution": "The crystal's structure or ground state is in some doubt; see the notes after the results.", "structure": {"cell": {"a": 7.62}, "sites": [["Mo", "4a", 0, 0, 0], ["Zn", "24d", 0, 0.25, 0.25]], "relaxed_in": "r²SCAN", "starting_structure": "a calculated one from the Materials Project"}, "values": {"energy_to_exchange_two_nearby_atoms_eV": null}, "ground_state": {"method": "r²SCAN", "program": "dft", "energy_above_hull_meV_per_atom": 4, "magnetic_order": "ferromagnetic"}, "notes_on_the_results": {"notes": ["Its energy isn't settled. It seems to shift the Fermi level of so small a supercell, which can make its energy far too high. In a supercell of 56 atoms that repeats every 10.8 Å, the calculation gave 2.14 eV for the exchange of Mo–Zn (2.69 Å). The cell's net moment changed by −0.41 μB. A lone swap's energy in this crystal may be very different, so nothing here counts as a value. A learned potential (PET-OMat) gave DFT its first guess.", "The remaining notes are on the crystal's structure and ground state.", "DFT often gives a metal weak moments that the real one lacks, so this one's may not be real."]}, "run_times": {"this_property": ["The learned potential PET-OMat, relaxations of a supercell with an antisite pair (56 atoms, 1 defect position): 19 s on 16 vCPUs (AMD EPYC).", "r²SCAN relaxation in a fixed cell, 2 runs (56 atoms, 16 k-points, spin-polarised): 96 s (4 steps) and 98 s (5 steps) on 16 vCPUs (AMD EPYC).", "r²SCAN single point, 2 runs (56 atoms, spin-polarised): 49 s (16 k-points) and 7.1 min (6×6×6 k-mesh) on 16 vCPUs (AMD EPYC).", "r²SCAN single point, 2 runs (7 atoms, spin-polarised): 6 s (128 k-points) and 17 s (12×12×12 k-mesh) on 4 vCPUs (AMD EPYC).", "Together these used 3.1 vCPU-hours.", "Its runs, timed or not, include those on the perfect crystal."]}}